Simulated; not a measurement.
{"formula": "Ba2IrGa3", "space_group": "P6_3/mmc", "property": "optical response and colour of a metal", "method": {"name": "r²SCAN", "program": "dft", "known_error": "In our tests on 21 metals, its reflectance near 633 nm missed the measured one by 4 percentage points in the median, but by 19 to 28 in copper, TiN and AuAl₂, and in an earlier test by 38 in VN."}, "notes": ["The spectrum is that of independent particles, without local fields or spin–orbit coupling. The free electrons' damping isn't calculated, but taken as 0.1 eV. The transitions between bands are smeared by 0.1 eV, and their lifetimes, which would smooth peaks and dips, are left out.", "A reflectance is a flat surface's at normal incidence, and the colour is that of its mirror reflection in daylight. They and ε are means over polarisations. The film is free-standing and has that mean ε, and the sunlight is AM1.5G. The sphere is far smaller than the wavelength, and a value for a range is a mean over photon energy. The dip is the lowest clear local minimum from 390 to 750 nm, and its place is only rough.", "The lowest plasmon is taken as the first energy at which ε₁ rises through zero with an ε₂ under 2, or under 5 if that zero is sharp. The strongest peak of energy loss can lie far higher. Over 8 eV ε₁ often grazes zero, so the plasmon can be many eV wide, and another zero could have counted. Its energy hasn't been tested against measurement."], "values": {"unscreened_plasma_energy_of_free_electrons_eV": 3.52, "least_unscreened_plasma_energy_over_polarisations_eV": 2.99, "polarisation_of_plasmon_and_onset": "along c", "lowest_plasmon_eV": 11.44, "interband_onset_eV": null, "reflectance_percent": {"450 nm": 44, "550 nm": 42, "633 nm": 47, "650 nm": 46}, "permittivity_at_633_nm": {"ε1": 0.29, "ε2": 15}, "dip_in_reflectance": {"wavelength_nm": 520, "reflectance_percent": 41}, "interband_ε2": {"0.5 eV": 42, "0.75 eV": 31, "1 eV": 26, "1.25 eV": 25, "1.5 eV": 19, "2 eV": 14, "3 eV": 12, "5 eV": 6.8}, "colour_CIELAB": {"L*": 72, "a*": 5, "b*": 1, "C*": 5}, "sunlight_absorbed_by_an_opaque_piece_percent": 47, "daylight_through_a_10_nm_film_percent": 36, "width_of_hyperbolic_range_eV": 0.0, "absorption_of_a_small_sphere_in_water_um2_per_um3": {"400 to 700 nm": 18, "700 to 1350 nm": 7.4}, "mean_interband_ε2_from_800_to_2500_nm": 28}, "structure": {"cell": {"a": 6.235, "c": 8.667}, "sites": [["Ba", "4f", "1/3", "2/3", 0.0426], ["Ir", "2a", 0, 0, 0], ["Ga", "6h", 0.8597, 0.7194, 0.25]], "relaxed_in": "r²SCAN", "starting_structure": "a calculated one from the Alexandria database"}, "ground_state": {"method": "r²SCAN", "program": "dft", "energy_above_hull_meV_per_atom": 60, "magnetic_order": "none"}, "notes_on_the_results": {"notes": ["The free electrons' plasma energy is 3.52 eV (3.0 across c and 4.4 along c). The plasmon is given for light polarised along c, where the crystal conducts best. That polarisation's ε₁ first rises through zero at 1.21 eV, but with an ε₂ of 18 that is too damped to count as a plasmon. The lowest zero that is sharp, or has little loss, is the plasmon at 11.44 eV.", "For light polarised along c, the ε₂ of the transitions between bands is already over 1 at 0.3 eV, the lowest energy that is looked at, so no onset is given. A clear window, in which it stays under 1 just above the plasmon, is looked for only where the plasmon lies under 5 eV.", "At 633 nm, by axis, ε is −0.86 + 18i across c and 2.6 + 8.9i along c. Depending on the polarisation, it reflects 53% across c and 36% along c, a contrast of 17 points.", "Between 0.5 and 5 eV, a small sphere of it in water absorbs with its most prominent peak at 1.75 eV, where its cross-section for each volume is 16 μm² per μm³ and ε is −2.5 + 7.8i for the polarisation that absorbs most. By 5 eV that cross-section has risen further, to 74. The sphere's plasmon needs ε₁ near −3.5 and a small ε₂.", "From 0.63 eV to 1.20 eV, ε₁ is negative for one polarisation and positive for another, and that is the widest of several such stretches. But to count as hyperbolic it has to be larger in size than ε₂ in both, and no such range is 0.05 eV wide. Within that stretch it comes nearest at 0.80 eV, where ε is 6.9 + 33i across c and −33 + 31i along c."]}, "run_times": {"this_property": ["r²SCAN single point with independent-particle optics (12 atoms, 245 k-points, 190 bands, k·p interpolation between the k-points): 1.8 min on 4 vCPUs (AMD EPYC)."]}}